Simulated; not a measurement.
{"formula": "TiNiRhSn", "space_group": "F-43m", "property": "relaxed structure and formation energy", "method": {"name": "r²SCAN", "program": "dft", "known_error": "On alloys and other crystals with few anions or none in our tests, it missed measured formation enthalpies by 0.05 eV per atom and volumes by 1.5% on average. Its competing phases and elements may have used any of our builds. Put on one zero, their energies agreed within 0.13 meV per atom in nine of ten, but about one magnetic run in fifty ended in another state."}, "notes": ["A learned potential took the relaxation's first steps, and DFT finished it. No distortion of lower symmetry was looked for, except any that an order of spins or orbitals brings, so the crystal may be unstable against one.", "The values with spin–orbit coupling rest on a further run, with no atom moved. All the others leave it out.", "The hull is built from a list of measured and predicted phases of these elements, in the same method. Most of those were relaxed by a learned potential and then loosely by DFT, which in a few left the potential's cell as it was.", "In our tests the cohesive energies of 22 transition metals missed by 0.4 eV per atom on average, and a compound carries its elements' errors in proportion.", "The states at the Fermi level are averaged over about 0.1 eV.", "Our list of phases has no other structure of this formula, so none was compared.", "r²SCAN puts grey tin, the reference for Sn, about 0.1 eV per atom too far below white tin, the metal (against the real difference in Mehl et al., arXiv:2010.07168). So a metal's formation energy can be about 0.1 eV too high for each Sn atom, as our fit to measured intermetallics also finds, with a wide scatter. That changes its energy above the hull only where elemental Sn is a competing phase."], "structure": {"cell": {"a": 6.205}, "sites": [["Ti", "4a", 0, 0, 0], ["Ni", "4c", 0.25, 0.25, 0.25], ["Rh", "4d", 0.75, 0.75, 0.75], ["Sn", "4b", 0.5, 0.5, 0.5]], "relaxed_in": "r²SCAN", "before_relaxation": {"source": "a calculated one from the Open Quantum Materials Database", "space_group": "F-43m", "cell": {"a": 6.261}, "sites": [["Ti", "4a", 0, 0, 0], ["Ni", "4c", 0.25, 0.25, 0.25], ["Rh", "4d", 0.75, 0.75, 0.75], ["Sn", "4b", 0.5, 0.5, 0.5]]}}, "values": {"formation_energy_eV_per_atom": -0.546, "energy_above_hull_meV_per_atom": 88, "cohesive_energy_eV_per_atom": 5.06, "band_gap_eV": 0.0, "states_at_fermi_level_per_eV_per_atom": 0.86, "unenhanced_sommerfeld_coefficient_mJ_per_K2_per_mol_of_atoms": 2.03, "density_g_per_cm3": 9.12, "volume_Å3_per_atom": 14.93, "magnetic_order": "none", "formation_energy_with_spin_orbit_eV_per_atom": -0.544, "band_gap_with_spin_orbit_eV": 0.0, "states_at_fermi_level_with_spin_orbit_per_eV_per_atom": 0.86, "dimensions_of_bonding": 3, "is_polar": false, "nearest_neighbours_Å": {"Ni–Sn": 2.69, "Ti–Ni": 2.69, "Ti–Rh": 2.69}, "neighbours": {"Ti": "4 Ni at 2.69 Å, 4 Rh at 2.69 Å and 6 Sn at 3.10 Å", "Ni": "4 Ti at 2.69 Å, 4 Sn at 2.69 Å and 6 Rh at 3.10 Å", "Rh": "4 Ti at 2.69 Å, 4 Sn at 2.69 Å and 6 Ni at 3.10 Å", "Sn": "4 Ni at 2.69 Å, 4 Rh at 2.69 Å and 6 Ti at 3.10 Å"}, "lowest_mixture_of_other_formulas": [{"formula": "Rh2TiSn", "space_group": "I4/mmm", "share_of_atoms": 0.5, "formation_energy_eV_per_atom": -0.783, "structure_is_from": "OQMD"}, {"formula": "TiNiSn", "space_group": "F-43m", "share_of_atoms": 0.258, "formation_energy_eV_per_atom": -0.581, "structure_is_from": "the Materials Project"}, {"formula": "TiNi3", "space_group": "P6_3/mmc", "share_of_atoms": 0.156, "formation_energy_eV_per_atom": -0.465, "structure_is_from": "the Materials Project"}, {"formula": "Ni6Sn5", "space_group": "C2/c", "share_of_atoms": 0.086, "formation_energy_eV_per_atom": -0.226, "structure_is_from": "our own calculations"}], "energy_above_that_mixture_meV_per_atom": 88}, "notes_on_the_results": {"notes": ["The formation energy is relative to ω-Ti (lower in r²SCAN than its usual form), ferromagnetic fcc Ni, fcc Rh and grey Sn.", "No lower state came from starting with parallel or opposed spins. The relaxation ended with a net 0.07 μB in its cell of 4 atoms, which counts as only a trace, so the final run had no spin."]}, "run_times": {"relaxation_and_ground_state": ["The learned potential PET-OMat, first guess at the structure, which DFT may not use (4 atoms): 8 s on 4 vCPUs (Intel Xeon).", "r²SCAN single point, 12 runs: from 5 s (4 atoms, 8×8×8 k-mesh, light settings) to 17 s (8 atoms, 256 k-points, spin-polarised, light settings) on 4 vCPUs (AMD EPYC), summing to 1.9 min.", "r²SCAN relaxation, 3 runs (4 atoms, 4 steps): from 16 s to 18 s (both of those: 9×9×9 k-mesh, spin-polarised) on 4 vCPUs (AMD EPYC), summing to 51 s.", "r²SCAN single point with band energies (4 atoms, 9×9×9 k-mesh, bands at 132 k-points): 10 s on 4 vCPUs (AMD EPYC).", "r²SCAN single point with density of states (4 atoms, 13×13×13 k-mesh): 11 s on 4 vCPUs (AMD EPYC).", "r²SCAN+SOC single point with density of states (4 atoms, 13×13×13 k-mesh): 12 s on 16 vCPUs (AMD EPYC).", "Together these used 16 vCPU-minutes."]}}